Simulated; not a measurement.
{"formula": "Mg2Si0.257Sn0.743", "space_group": "Fm-3m", "property": "random alloy", "of": {"alloy": "Mg2Si1-xSnx", "x": 0.743}, "method": {"name": "r²SCAN on a special quasirandom cell of 105 atoms, at 0 K and without the entropy of mixing; the gap is HSE06's without spin–orbit coupling, self-consistent on one k-point, plus what a dense mesh adds in the end members, and with degenerate band edges averaged", "program": "The DFT code, and icet 4.0 for the arrangement", "known_error": "In our tests on 27 semiconductors to which it gave under 1 eV, HSE06 missed the measured gap by 0.2 eV on average; in 15 alloys, mostly of tetrahedral semiconductors, its bowing was 0.2 eV off on average."}, "notes": ["The distances are means over each shared site's 8 nearest atoms.", "The formation energy is relative to hcp Mg, grey Sn and diamond Si.", "Our list of phases has no other structure of this formula, so none was compared."], "structure": {"cell": {"a": 6.655}, "sites": [["Mg", "8c", 0.25, 0.25, 0.25], [{"Si": 0.257, "Sn": 0.743}, "4a", 0, 0, 0]], "relaxed_in": "r²SCAN", "starting_structure": "one between the relaxed Mg2Si and Mg2Sn, both begun in the structure of Mg2Si, which is a measured one from the Crystallography Open Database"}, "values": {"band_gap_eV": 0.36, "band_gap_with_spin_orbit_eV": 0.24, "gap_type": "indirect", "valence_top_at": "Γ", "conduction_bottom_at": "X", "bowing_at_this_x_eV": -0.38, "end_members_gaps_in_this_structure_eV": {"Mg2Si": 0.56, "Mg2Sn": 0.2}, "mixing_energy_meV_per_atom": 11.3, "interaction_parameter_eV_per_shared_site": 0.177, "formation_energy_eV_per_atom": -0.235, "density_g_per_cm3": 3.25, "volume_Å3_per_atom": 24.56, "volume_above_vegards_law_percent": 0.2, "mean_nearest_neighbour_distances_Å": {"Mg–Si": 2.8, "Mg–Sn": 2.91}}, "ground_state": {"method": "r²SCAN", "program": "dft", "energy_above_hull_meV_per_atom": 11}, "notes_on_the_results": {"notes": ["The gap with spin–orbit coupling is HSE06's, less the 0.12 eV that the coupling takes from r²SCAN's gap in this cell.", "The structure is the supercell's average, in Mg2Si's symmetry, and the atoms lie up to 0.15 Å from its sites. A learned potential took the relaxation's first steps, and DFT finished it."]}, "run_times": {"this_property": ["r²SCAN single point, 8 runs (3 atoms): from 3 s (8×8×8 k-mesh) to 10 s (280 k-points) on 4 vCPUs, summing to 40 s.", "r²SCAN relaxation, 2 runs (3 atoms, 4 steps): 5 s (7×7×7 k-mesh) and 5 s (6×6×6 k-mesh) on 4 vCPUs.", "r²SCAN relaxation (105 atoms, 2×2×2 k-mesh, 4 steps): 2.3 min on 16 vCPUs (AMD EPYC).", "r²SCAN single point with band energies, 10 runs (3 atoms): from 2 s (7×7×7 k-mesh, bands at 8 k-points) to 6 s (35 k-points, bands at 3 k-points) on 4 vCPUs, summing to 44 s.", "r²SCAN single point with band energies (105 atoms, 1 k-point, bands at 4 k-points): 37 s on 16 vCPUs (AMD EPYC).", "The learned potential PET-MAD, first guess at the structure, which DFT may not use (3 atoms): 9 s on 4 vCPUs (Intel Xeon).", "The learned potential PET-MAD, relaxations of the shaken end members, with the choice of their supercell (105 atoms): 63 s on 4 vCPUs (AMD EPYC).", "HSE06 single point with band energies, 4 runs (3 atoms, bands at 3 k-points): from 8 s (6×6×6 k-mesh) to 11 s (35 k-points) on 16 vCPUs (AMD EPYC), summing to 38 s.", "icet and the learned potential PET-MAD, search for a special quasirandom structure, and its relaxation to start DFT from (105 atoms): 36 s on 4 vCPUs (AMD EPYC).", "r²SCAN+SOC single point with band energies, 2 runs (3 atoms, 35 k-points, bands at 3 k-points): 8 to 9 s each on 4 vCPUs (AMD EPYC).", "r²SCAN+SOC single point with band energies (105 atoms, 1 k-point, bands at 2 k-points): 2.1 min on 16 vCPUs (AMD EPYC).", "HSE06 single point with unfolded bands (105 atoms, 1 k-point, bands at 2 k-points): 15 min on 32 vCPUs (AMD EPYC).", "Together these used 9.8 vCPU-hours.", "Its runs, timed or not, include those on its pure end members."]}}